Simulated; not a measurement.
{"formula": "Cs4LaCe3Se8", "space_group": "R-3m", "property": "magnetic ground state among collinear orders", "method": {"name": "r²SCAN+rVV10", "program": "dft", "known_error": "On compounds of Ce, Yb and the actinides in our tests, it told rightly whether a magnet has a net moment or is an antiferromagnet in 29 of 41, and gave moments to 30 of 43 that have no magnetic order. Its competing phases and elements may have used any of our builds. Put on one zero, their energies agreed within 0.13 meV per atom in nine of ten, but about one magnetic run in fifty ended in another state."}, "notes": ["The moments are spins alone, and a site's is that within a sphere whose radius is about 0.4 of its atom's shortest bond.", "r²SCAN leaves the 4f electron of trivalent Ce at the Fermi level, which can make an insulator a metal. A partly filled 4f shell has several states in r²SCAN, and a calculation can end in one that is up to 0.1 eV per atom above the lowest.", "The moment on Ce is the spin alone, without the orbital moment, which opposes the spin and is usually larger."], "caution": "Some of these results are doubtful; see the notes after them.", "values": {"magnetic_order": "ferrimagnetic", "kind_of_order_is_decided_in_this_method": false, "net_moment_μB_per_formula_unit": 1.0, "magnetisation_T": 0.021, "site_moments_μB": {"Ce": [1.01, -1.02]}, "list_of_orders": [{"order": "spins opposed in 2/3 of the Ce–Ce pairs at 4.42 Å and 1/3 at 8.70 Å", "energy_meV_per_magnetic_atom": -0.4}, {"order": "the ground state's order (spins opposed in 2/3 of the Ce–Ce pairs at 4.42 Å and 2/3 at 8.70 Å)", "energy_meV_per_magnetic_atom": -0.3}, {"order": "spins opposed in none of the Ce–Ce pairs at 4.42 Å and all at 8.70 Å", "energy_meV_per_magnetic_atom": 0.0}, {"order": "parallel spins", "energy_meV_per_magnetic_atom": 0}]}, "structure": {"cell": {"a": 8.839, "c": 24.938}, "sites": [["Cs", "3a", 0, 0, 0], ["Cs", "9e", 0.5, 0, 0], ["La", "3b", 0, 0, 0.5], ["Ce", "9d", 0.5, 0, 0.5], ["Se", "6c", 0, 0, 0.2304], ["Se", "18h", 0.1655, 0.8345, 0.1026]], "relaxed_in": "r²SCAN+rVV10", "starting_structure": "a calculated one from the Alexandria database"}, "ground_state": {"method": "r²SCAN+rVV10", "program": "dft", "energy_above_hull_meV_per_atom": 0}, "notes_on_the_results": {"notes": ["By their coarse meshes of k-points, the list's energies can be several meV off.", "The lowest orders that were compared lie within 1 meV per magnetic atom of each other, so in this method the crystal would order only below about 10 K, if at all, unless other pairs of spins couple more strongly.", "The magnetic order is undecided, since the lowest states are too close to rank with confidence. One of them has a net moment of 3.0 μB per formula unit, and the values are for another. Spins are opposed in 2/3 of the Ce–Ce pairs at 4.42 Å.", "No state is clearly lower than this one, of those found from five collinear starts. The list's distances and energies, per Ce, are from rougher runs with fewer k-points, on the structure relaxed from parallel spins. With the full k-points, and relaxed only where that promised a gain, this state lies 0.3 meV per Ce below parallel spins. Relaxing this order promised next to no gain, so its structure is the one to which the parallel start relaxed. The list leaves out the state without moments, which lies at +664.", "Beside the open 4f shell of trivalent Ce, the gap in r²SCAN+rVV10 usually opens at the 4f levels, and one of this size was typically a third of HSE06's in our tests."]}}